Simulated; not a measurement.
{"formula": "CoAs2O6", "space_group": "P-31m", "property": "Raman spectrum", "method": {"name": "harmonic modes at Γ, from force constants by displacements in r²SCAN+U, and Raman tensors by perturbation theory in PBEsol, with Placzek's formula for a powder's areas at 532 nm and 300 K, off resonance", "program": "The DFT code, with our own scripts for the modes, their symmetries and their areas", "known_error": "In our tests on 11 magnets with a gap, ten of them with a U, half of 62 measured Raman lines were met within 1.2%, and nine in ten within 3.8%."}, "notes": ["Strongest means of largest area. Widths aren't calculated, and a narrow line may stand taller.", "At third order the DFT code takes a magnet only in a GGA without a U, whose gap is usually far too narrow, and the response may then be several times too large. So the lines' areas, the permittivity and any longitudinal frequency are unsettled, and nothing that rests on them counts as a value.", "Only a few kinds of bond are examined in naming a mode's motion, so it may also stretch others.", "Scattering by magnons is left out.", "The remaining notes are on the crystal's structure and ground state.", "In our tests on oxides, the gap in r²SCAN with a U missed measured ones by 0.5 eV on average, and was about as often too wide as too narrow.", "r²SCAN+U can choose the wrong magnetic order, or give one to a crystal that really has none."], "caution": "Some of these results are doubtful; see the notes after them.", "values": {"lines_allowed_by_symmetry": 6, "strongest_line_cm-1": null, "strongest_line_percent_of_area": null, "strongest_line_efficiency_1e-9_per_cm_per_sr": null, "total_efficiency_1e-9_per_cm_per_sr": null, "lines": [{"frequency_cm-1": 324, "symmetry": "Eg", "area_percent_of_strongest": null, "kinetic_energy_and_motion": "O 93%"}, {"frequency_cm-1": 420, "symmetry": "Eg", "area_percent_of_strongest": null, "kinetic_energy_and_motion": "As 89%"}, {"frequency_cm-1": 449, "symmetry": "A1g", "area_percent_of_strongest": null, "kinetic_energy_and_motion": "O 100%"}, {"frequency_cm-1": 550, "symmetry": "Eg", "area_percent_of_strongest": null, "kinetic_energy_and_motion": "O 98%; stretches As–O"}, {"frequency_cm-1": 737, "symmetry": "A1g", "area_percent_of_strongest": null, "kinetic_energy_and_motion": "O 100%; stretches As–O"}, {"frequency_cm-1": 742, "symmetry": "Eg", "area_percent_of_strongest": null, "kinetic_energy_and_motion": "O 98%; stretches As–O"}], "optical_modes_by_where_symmetry_allows_them": {"Raman": "2A1g + 4Eg", "infrared": "3A2u + 4Eu", "neither Raman nor infrared": "A1u + 2A2g"}, "mean_electronic_permittivity_in_PBEsol": null}, "structure": {"cell": {"a": 4.789, "c": 4.503}, "sites": [["Co", "1a", 0, 0, 0], ["As", "2d", "1/3", "2/3", 0.5], ["O", "6k", 0.3638, 0, 0.276]], "relaxed_in": "r²SCAN+U (U = 2.3 eV on Co)", "starting_structure": "a calculated one from the Materials Project"}, "ground_state": {"method": "r²SCAN+U", "program": "dft", "energy_above_hull_meV_per_atom": 0, "magnetic_order": "antiferromagnetic"}, "notes_on_the_results": {"notes": ["Those differ slightly, which adds to the error of any difference between the runs, and can by itself fail a check.", "By the unsettled areas, the line of largest area, at 737 cm⁻¹ and of symmetry A1g, has an efficiency of 2531 × 10⁻⁹ per cm and steradian, and 57% of the area of all the lines. Together, they have 4415 × 10⁻⁹ per cm and steradian.", "In the vibration at 737 cm⁻¹, with the largest move of an atom taken as 0.1 Å, the first-order changes of length include +0.07 Å for As–O (1.83 Å long) and −0.09 Å for Co–O (2.14 Å long).", "With a least direct gap of only 0.52 eV in PBEsol, the Raman strengths are rough, and in our test a gap of 1.2 eV gave ZnO the wrong strongest line. They grow fast as a gap narrows, so any error in the gap shows in them, and a laser of 2.33 eV that is near the real gap, or above it, gives other strengths, by resonance.", "A separate calculation of its harmonic spectrum, by frozen waves, found no imaginary mode at its own wavevectors."]}, "run_times": {"this_property": ["r²SCAN+U finite-difference Γ-point phonons with their ground state (18 atoms, 75 k-points, spin-polarised): 2.9 min on 16 vCPUs (AMD EPYC).", "PBEsol single point (18 atoms, 75 k-points, spin-polarised): 11 s on 4 vCPUs (AMD EPYC).", "PBEsol DFPT Raman tensors and χ⁽²⁾ with their ground state (18 atoms, 75 k-points, 144-point k-mesh for the field's response in a reduced basis, spin-polarised): 28 min on 16 vCPUs (AMD EPYC).", "PBEsol single point, 2 runs (18 atoms, spin-polarised): 12 s (75 k-points) and 36 s (256 k-points) on 4 vCPUs (AMD EPYC).", "PBEsol single point with band energies (18 atoms, 256 k-points, bands at 99 k-points, spin-polarised): 16 s on 16 vCPUs (AMD EPYC).", "PBEsol single point with band energies (18 atoms, 256 k-points, bands at 18 k-points, spin-polarised): 40 s on 4 vCPUs (AMD EPYC).", "Together these used 8.5 vCPU-hours."]}}